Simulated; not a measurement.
{"formula": "CuInSn2Se5", "space_group": "Cmc2_1", "property": "relaxed structure and formation energy", "method": {"name": "r²SCAN+rVV10", "program": "dft"}, "notes": ["The values with spin–orbit coupling rest on a further run, with no atom moved. All the others leave it out.", "The hull is built from a list of measured and predicted phases of these elements, in the same method. Most of those were relaxed by a learned potential and then loosely by DFT, which in a few left the potential's cell as it was.", "In our tests the cohesive energies of 22 transition metals missed by 0.4 eV per atom on average, and a compound carries its elements' errors in proportion.", "The states at the Fermi level are averaged over about 0.1 eV.", "A label such as Sn1 counts that element's sites, in the structure's order.", "The formation energy is relative to fcc Cu, fcc In, grey Sn and trigonal Se.", "Our list of phases has no other structure of this formula, so none was compared."], "structure": {"cell": {"a": 3.802, "b": 18.864, "c": 12.8}, "sites": [["Cu", "4a", 0, 0.0623, 0], ["In", "4a", 0, 0.2797, 0.4377], ["Sn", "4a", 0, 0.3946, 0.8027], ["Sn", "4a", 0, 0.4055, 0.2215], ["Se", "4a", 0, -0.0014, 0.1609], ["Se", "4a", 0, 0.1406, 0.4478], ["Se", "4a", 0, 0.1795, 0.0674], ["Se", "4a", 0, 0.1992, 0.7695], ["Se", "4a", 0, 0.4728, 0.4041]], "relaxed_in": "r²SCAN+rVV10", "before_relaxation": {"source": "a calculated one from the Alexandria database", "space_group": "Cmc2_1", "cell": {"a": 3.855, "b": 19.368, "c": 13.36}, "sites": [["Cu", "4a", 0, 0.0576, 0], ["In", "4a", 0, 0.2834, 0.4319], ["Sn", "4a", 0, 0.3921, 0.8002], ["Sn", "4a", 0, 0.4128, 0.2314], ["Se", "4a", 0, 0.0029, 0.1639], ["Se", "4a", 0, 0.146, 0.4384], ["Se", "4a", 0, 0.175, 0.0571], ["Se", "4a", 0, 0.1918, 0.7696], ["Se", "4a", 0, 0.4803, 0.4076]]}}, "values": {"formation_energy_eV_per_atom": -0.384, "energy_above_hull_meV_per_atom": 109, "cohesive_energy_eV_per_atom": 3.41, "band_gap_eV": 0.0, "states_at_fermi_level_per_eV_per_atom": 0.38, "unenhanced_sommerfeld_coefficient_mJ_per_K2_per_mol_of_atoms": 0.9, "density_g_per_cm3": 5.87, "volume_Å3_per_atom": 25.5, "magnetic_order": "none", "formation_energy_with_spin_orbit_eV_per_atom": -0.381, "band_gap_with_spin_orbit_eV": 0.0, "states_at_fermi_level_with_spin_orbit_per_eV_per_atom": 0.38, "dimensions_of_bonding": 3, "is_polar": true, "nearest_neighbours_Å": {"Cu–Se": 2.36, "In–Se": 2.63, "Sn–Se": 2.66}, "neighbours": {"Cu": "4 Se (2 at 2.36, 1 at 2.37 and 1 at 2.38 Å) [CuSe₄ tetrahedron, angles 99 to 117°]", "In": "5 Se (1 at 2.63, 2 at 2.64 and 2 at 2.90 Å) [InSe₅ square pyramid]", "Sn1": "5 Se (2 at 2.74, 1 at 2.82 and 2 at 3.31 Å) [1 more Se at 3.71 Å]", "Sn2": "5 Se (1 at 2.66, 2 at 2.70 and 2 at 2.81 Å) [SnSe₅ square pyramid]", "Se1": "1 Cu at 2.38 Å and 4 Sn (2 at 2.70 and 2 at 3.31 Å)", "Se2": "1 In at 2.63 Å and 2 Sn at 2.74 Å", "Se3": "1 Cu at 2.37 Å and 2 In at 2.64 Å", "Se4": "2 Sn at 2.81 Å and 2 In at 2.90 Å", "Se5": "2 Cu at 2.36 Å (107° apart) and 2 Sn at 2.66 and 2.82 Å"}, "shortest_distances_of_other_pairs_Å": {"Cu–In": 3.62, "In–Sn": 3.65, "Cu–Cu": 3.8, "In–In": 3.8, "Sn–Sn": 3.8}, "lowest_mixture_of_other_formulas": [{"formula": "CuInSe2", "space_group": "I-42d", "share_of_atoms": 0.444, "formation_energy_eV_per_atom": -0.537, "structure_is_from": "the Materials Project"}, {"formula": "SnSe2", "space_group": "P-3m1", "share_of_atoms": 0.333, "formation_energy_eV_per_atom": -0.443, "structure_is_from": "the Materials Project"}, {"formula": "SnSe", "space_group": "Pnma", "share_of_atoms": 0.222, "formation_energy_eV_per_atom": -0.478, "structure_is_from": "the Materials Project"}], "energy_above_that_mixture_meV_per_atom": 109}, "notes_on_the_results": {"notes": ["DFT reaches this structure both by itself and after a learned potential has taken the relaxation's first steps. No distortion of lower symmetry was looked for, except any that an order of spins or orbitals brings, so the crystal may be unstable against one.", "Through its 4 Se, Cu shares corners with 2 Cu (Cu–Se–Cu 107°), 2 In and 8 Sn. Through its 5 Se, In shares edges with 2 In and 1 Sn, and corners with 2 Cu and 4 Sn. Through its 5 Se, Sn1 shares a face with 1 Sn, edges with 2 Sn, and corners with 4 Cu, 2 In and 2 Sn (Sn–Se–Sn 130°). Through its 5 Se, Sn2 shares a face with 1 Sn, edges with 1 In and 2 Sn, and corners with 4 Cu, 2 In and 2 Sn (Sn–Se–Sn 130°).", "No lower state came from starting with parallel or opposed spins."], "on_the_method": {"known_error": "On compounds with a large volume per atom in our tests, it missed measured formation enthalpies by 0.06 eV per atom and volumes by 1.7% on average. Its competing phases and elements may have used any of our builds. Put on one zero, their energies agreed within 0.13 meV per atom in nine of ten, but about one magnetic run in fifty ended in another state."}}, "run_times": {"relaxation_and_ground_state": ["The learned potential PET-MAD, first guess at the structure, which DFT may not use (18 atoms): 19 s on 4 vCPUs (AMD EPYC).", "r²SCAN+rVV10 single point, 2 runs (18 atoms, 20 k-points, spin-polarised): 89 to 90 s each on 4 vCPUs (Intel Xeon).", "r²SCAN+rVV10 single point, 9 runs: from 16 s (18 atoms, 80 k-points, light settings) to 1.7 min (36 atoms, 40 k-points, spin-polarised, light settings) on 16 vCPUs (Intel Xeon), summing to 8.0 min.", "r²SCAN+rVV10 relaxation, 2 runs (18 atoms): 40 s (40 k-points, 7 steps) and 70 s (80 k-points, 10 steps) on 16 vCPUs (Intel Xeon).", "r²SCAN+rVV10 single point with band energies (18 atoms, 120 k-points, bands at 118 k-points): 79 s on 16 vCPUs (Intel Xeon).", "r²SCAN+rVV10 single point with density of states (18 atoms, 81 k-points, 648-point k-mesh for the density of states): 44 s on 16 vCPUs (Intel Xeon).", "r²SCAN+rVV10+SOC single point with density of states (18 atoms, 81 k-points, 648-point k-mesh for the density of states): 2.9 min on 16 vCPUs (Intel Xeon).", "Together these used 4.1 vCPU-hours."]}}